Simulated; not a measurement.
{"material": "amorphous SiO₂/largely crystalline HfO₂ with an oxide layer of 75% Al and 25% Zr", "family": "dipole layers between amorphous silica and largely crystalline hafnia", "design": {"dopant": "Al", "codopant": "Zr", "share": 25}, "added_cations_1e14_per_cm2": {"Al": 5.44, "Zr": 1.81}, "method": "Learned potentials made this structure. NEP89 quenched the two films, and PET-MAD relaxed them, and then, with every mass set to 25 u, melted the middle of the stack at 5000 K, held it at 3200 K for 4.5 ps, cooled it to 1400 K in 9 ps and then to 100 K, and relaxed it. r²SCAN at 500 eV (PAW, Γ point, dipole correction) then relaxed it for up to 12 steps, towards 0.12 eV/Å. Atoms tagged 0 stayed where the potentials put them, and those tagged 2 moved as one body. The undoped stacks' and crystalline oxides' values were calculated beforehand in the DFT code, with the same PAW files. A threshold shift is the vacuum step of a blank, which is the same stack with a layer of HfO₂, less this stack's.", "check_against_measurements": "This method missed its check: for six elements, differences between mean shifts were 0.32 V off, where 0.25 was allowed and predicting no change gives 0.44. That supports a large change's direction, and not its size. The other quantities are unchecked. Measured with Al alone, in other stacks: +40 mV for each 10¹⁴/cm² (Suarez-Segovia et al., IEEE Electron Device Letters), and +0.12 V for 0.56 nm of its oxide (Zheng et al., IEEE Transactions on Electron Devices, 2022). No measured shift was compared for Zr.", "limits": "There is no silicon channel, gate metal or fixed charge, and the layer was put at the interface by hand. The potentials have no explicit long-range electrostatics. PET-MAD's energies favour large dipoles more than r²SCAN's do, so it probably exaggerates differences between layers. The slab's free faces can set its gap. The melt's height is fixed by an assumed volume for each oxide, which the added thickness mostly repeats.", "note": "This is one small glass. Its step scatters from glass to glass by 0.6 to 1.2 V, depending on the layer, so only the mean of many is a prediction. A state's shares are as the DFT code divides it among the atoms, and another division would give other shares.", "zero_of_the_shifts": "The blank only adds HfO₂ to HfO₂, which should shift nothing, yet its vacuum step lies 0.26 ± 0.05 V from that of the stack with no layer, for an unknown cause. So the zero of these shifts is unsure by about that much, and those from the blank were mostly more negative than the measured ones.", "threshold_shift_of_all_cells_V": {"mean": 0.137, "standard_error": 0.077, "cells": 126, "mean_from_the_stack_with_no_layer": 0.397}, "r2SCAN": {"vacuum_step_hafnia_less_silica_eV": -2.067, "slab_gap_eV": 3.914, "highest_filled_state_shares": {"O": 0.95, "Si": 0.03, "Hf": 0.01, "Zr": 0.0, "Al": 0.0}, "lowest_empty_state_shares": {"O": 0.39, "Si": 0.0, "Hf": 0.6, "Zr": 0.0, "Al": 0.0}, "threshold_shift_V": 0.372, "largest_force_left_eV_per_angstrom": 0.37, "dopants": {"Al": {"effective_coordination_number": 4.15, "oxygen_bond_angstrom": 1.797, "share_of_its_oxygens_on_Si": 0.27, "share_of_its_oxygens_on_Hf": 0.68}, "Zr": {"effective_coordination_number": 4.85, "oxygen_bond_angstrom": 2.06, "share_of_its_oxygens_on_Si": 0.55, "share_of_its_oxygens_on_Hf": 0.55}}, "Si_O_Si_bridges": 39, "oxygens_on_one_Si": 18, "O_O_bonds": 0}, "structure_from_the_learned_potentials": {"cell_angstrom": [10.5, 10.5, 29.0], "elements": "O O O O O Si Si O O O O O O O Si O O Si O O O Si Si Si Si O O Si O O O Si O Si O O O O O O O Si O O O Si O Si O O Si Si O O Si O Si O O Si Si O O O Si O Si O O Si O Si O O O O Hf Hf O Hf Hf O O O O O O O O Hf O O Hf Hf O Hf O Hf Hf O O O Hf O Hf Hf O Hf O Hf O O O O Hf O Hf Hf O Hf O Hf O Hf O O O O O O O O O O O O O O O Hf Hf Hf O O Zr O O O O O O O O O Al Al Zr Al Al Al O O O O Al", "tags": "000100001100000111100001011101001111100100100110101111101101001110011110211212212211111222212122211111211222112122121222111211122212112221212112111111111111111111111", "positions_angstrom": [[8.595, 2.858, 5.433], [7.49, 2.323, 7.743], [4.572, 2.184, 8.028], [5.359, 6.173, 13.573], [8.938, 7.068, 8.685], [7.246, 3.088, 6.334], [4.482, 1.883, 6.438], [7.182, 4.684, 6.617], [7.094, 2.224, 11.459], [2.754, 1.236, 9.475], [0.291, 10.341, 8.098], [3.583, 8.041, 5.981], [9.866, 8.601, 6.392], [5.073, 6.066, 6.545], [10.054, 2.414, 6.035], [2.597, 4.959, 15.467], [1.085, 7.706, 12.455], [3.766, 2.594, 9.446], [3.35, 4.2, 9.768], [5.875, 2.416, 5.754], [7.478, 7.368, 6.583], [3.532, 6.531, 6.585], [8.811, 2.454, 8.665], [3.971, 8.225, 11.4], [6.568, 6.095, 7.12], [8.824, 3.504, 9.93], [2.865, 9.26, 10.778], [2.951, 0.852, 13.983], [2.935, 6.519, 8.106], [3.418, 6.763, 11.901], [10.207, 0.818, 5.697], [3.209, 9.513, 6.569], [2.105, 9.962, 13.931], [8.913, 7.628, 10.222], [9.311, 6.287, 14.011], [9.492, 2.125, 12.368], [9.007, 1.114, 9.582], [2.65, 5.409, 5.772], [6.499, 6.269, 8.741], [4.648, 2.454, 10.764], [4.184, 0.282, 6.193], [2.167, 3.931, 6.313], [1.429, 5.988, 10.148], [8.343, 9.506, 8.21], [10.048, 2.59, 7.645], [6.116, 6.761, 10.202], [4.34, 0.899, 13.142], [9.527, 10.202, 9.107], [5.639, 5.502, 11.113], [0.786, 3.398, 5.609], [9.659, 4.888, 13.37], [9.174, 0.908, 13.405], [9.693, 6.585, 11.145], [4.981, 10.444, 10.022], [0.744, 6.452, 11.548], [2.064, 4.099, 7.947], [3.431, 10.217, 9.541], [7.534, 8.195, 13.967], [1.741, 9.798, 5.973], [8.451, 3.032, 11.479], [8.673, 8.107, 7.416], [3.147, 9.31, 8.171], [0.654, 5.086, 12.566], [4.881, 8.793, 12.632], [8.755, 7.562, 14.787], [3.262, 2.797, 5.908], [2.335, 5.307, 9.018], [4.894, 7.801, 10.124], [5.234, 6.605, 16.062], [4.54, 5.612, 12.326], [7.393, 7.609, 10.759], [0.245, 10.005, 6.508], [4.06, 2.743, 23.5], [10.484, 4.328, 17.788], [9.52, 1.348, 17.659], [1.619, 2.742, 23.561], [8.722, 0.959, 19.47], [2.768, 4.492, 23.135], [9.268, 7.991, 21.546], [9.238, 7.922, 19.426], [0.18, 6.241, 22.036], [9.309, 9.746, 23.496], [4.876, 6.125, 19.95], [10.408, 6.26, 19.956], [3.336, 1.285, 15.484], [5.254, 9.709, 19.92], [8.165, 7.098, 16.226], [9.308, 2.746, 23.499], [6.867, 2.744, 23.554], [2.767, 0.991, 23.134], [6.548, 0.994, 21.735], [1.348, 10.358, 17.119], [8.014, 4.493, 23.128], [9.819, 2.998, 16.36], [1.618, 9.74, 23.559], [0.181, 2.743, 22.03], [9.271, 1.0, 21.543], [5.552, 1.01, 11.608], [3.93, 0.819, 19.476], [7.955, 4.242, 17.22], [10.214, 3.93, 14.565], [7.92, 10.064, 16.431], [2.767, 7.99, 23.136], [2.724, 9.532, 19.465], [3.632, 5.65, 16.954], [5.429, 6.244, 22.026], [6.544, 4.494, 21.737], [8.015, 7.992, 23.128], [5.317, 4.623, 17.84], [5.635, 7.989, 14.33], [4.02, 0.994, 21.549], [2.437, 1.814, 18.629], [6.868, 6.244, 23.552], [4.061, 9.746, 23.506], [9.259, 4.586, 19.359], [4.019, 7.998, 21.549], [6.826, 6.166, 17.335], [8.017, 0.994, 23.126], [1.296, 0.992, 21.745], [0.183, 9.741, 22.03], [6.831, 1.039, 18.73], [6.549, 2.879, 17.932], [0.196, 2.966, 19.878], [5.43, 2.743, 22.027], [4.52, 0.366, 17.69], [9.94, 10.149, 12.824], [8.002, 2.97, 19.5], [1.294, 4.494, 21.749], [1.62, 6.241, 23.567], [4.063, 6.244, 23.503], [10.372, 8.478, 17.838], [6.868, 9.744, 23.554], [3.061, 7.255, 17.916], [5.886, 7.89, 18.18], [9.265, 4.499, 21.544], [4.016, 4.497, 21.546], [9.309, 6.243, 23.508], [4.988, 2.786, 19.753], [1.296, 7.988, 21.747], [6.282, 9.822, 17.762], [5.429, 9.744, 22.031], [4.192, 7.971, 19.397], [8.009, 9.5, 19.123], [6.545, 7.994, 21.737], [9.899, 10.069, 16.396], [1.981, 2.081, 13.469], [2.803, 4.469, 18.6], [8.007, 6.313, 19.022], [10.072, 8.587, 14.897], [7.554, 0.684, 13.659], [6.626, 1.965, 16.189], [5.678, 9.644, 15.59], [8.49, 4.393, 12.403], [3.624, 4.355, 12.752], [1.391, 3.314, 18.498], [6.821, 0.49, 15.239], [2.053, 3.966, 13.84], [1.193, 9.456, 18.64], [0.696, 9.116, 13.372], [2.402, 1.252, 16.896], [1.24, 2.622, 16.656], [10.472, 9.847, 19.914], [9.688, 9.078, 10.276], [9.734, 1.201, 14.99], [4.254, 4.454, 19.648]]}, "structure_after_r2SCAN": {"cell_angstrom": [10.5, 10.5, 29.0], "elements": "O O O O O Si Si O O O O O O O Si O O Si O O O Si Si Si Si O O Si O O O Si O Si O O O O O O O Si O O O Si O Si O O Si Si O O Si O Si O O Si Si O O O Si O Si O O Si O Si O O O O Hf Hf O Hf Hf O O O O O O O O Hf O O Hf Hf O Hf O Hf Hf O O O Hf O Hf Hf O Hf O Hf O O O O Hf O Hf Hf O Hf O Hf O Hf O O O O O O O O O O O O O O O Hf Hf Hf O O Zr O O O O O O O O O Al Al Zr Al Al Al O O O O Al", "tags": "000100001100000111100001011101001111100100100110101111101101001110011110211212212211111222212122211111211222112122121222111211122212112221212112111111111111111111111", "positions_angstrom": [[8.595, 2.858, 5.433], [7.49, 2.323, 7.743], [4.572, 2.184, 8.028], [5.491, 6.348, 13.612], [8.938, 7.068, 8.685], [7.246, 3.088, 6.334], [4.482, 1.883, 6.438], [7.182, 4.684, 6.617], [7.24, 2.245, 11.539], [2.808, 1.254, 9.534], [0.291, 10.341, 8.098], [3.583, 8.041, 5.981], [9.866, 8.601, 6.392], [5.073, 6.066, 6.545], [10.054, 2.414, 6.035], [2.852, 5.222, 15.484], [1.207, 7.755, 12.374], [3.796, 2.62, 9.439], [3.326, 4.198, 9.79], [5.875, 2.416, 5.754], [7.478, 7.368, 6.583], [3.532, 6.531, 6.585], [8.811, 2.454, 8.665], [4.087, 8.281, 11.438], [6.568, 6.095, 7.12], [8.847, 3.542, 9.891], [2.983, 9.32, 10.817], [3.159, 0.934, 13.88], [2.935, 6.519, 8.106], [3.514, 6.844, 11.969], [10.207, 0.818, 5.697], [3.209, 9.513, 6.569], [2.305, 10.034, 13.946], [8.951, 7.608, 10.226], [9.472, 6.347, 13.967], [9.732, 2.279, 12.242], [8.992, 1.112, 9.581], [2.65, 5.409, 5.772], [6.499, 6.269, 8.741], [4.829, 2.537, 10.647], [4.184, 0.282, 6.193], [2.167, 3.931, 6.313], [1.462, 6.026, 10.127], [8.343, 9.506, 8.21], [10.048, 2.59, 7.645], [6.151, 6.739, 10.221], [4.442, 0.94, 12.919], [9.527, 10.202, 9.107], [5.66, 5.514, 11.171], [0.786, 3.398, 5.609], [9.785, 4.949, 13.314], [9.547, 1.023, 13.258], [9.769, 6.597, 11.156], [5.07, 10.468, 9.883], [0.829, 6.478, 11.537], [2.064, 4.099, 7.947], [3.491, 10.234, 9.524], [7.755, 8.29, 13.915], [1.741, 9.798, 5.973], [8.556, 3.108, 11.457], [8.673, 8.107, 7.416], [3.147, 9.31, 8.171], [0.789, 5.131, 12.563], [5.028, 8.879, 12.644], [9.004, 7.672, 14.707], [3.262, 2.797, 5.908], [2.335, 5.307, 9.018], [4.971, 7.827, 10.15], [5.6, 6.817, 16.058], [4.615, 5.7, 12.432], [7.446, 7.549, 10.789], [0.245, 10.005, 6.508], [4.572, 2.952, 23.343], [10.791, 4.412, 17.634], [10.135, 1.429, 17.518], [2.131, 2.951, 23.404], [9.393, 1.167, 19.336], [3.28, 4.7, 22.978], [9.78, 8.2, 21.389], [9.76, 8.084, 19.26], [0.692, 6.45, 21.879], [9.821, 9.955, 23.34], [5.366, 6.322, 19.78], [10.919, 6.435, 19.801], [3.72, 1.357, 15.342], [5.722, 9.993, 19.718], [8.518, 7.265, 16.197], [9.82, 2.955, 23.342], [7.379, 2.952, 23.397], [3.279, 1.2, 22.977], [7.06, 1.203, 21.579], [1.831, 10.506, 16.929], [8.526, 4.702, 22.971], [9.863, 3.07, 16.27], [2.13, 9.949, 23.402], [0.693, 2.952, 21.874], [9.783, 1.208, 21.386], [5.682, 1.054, 11.44], [4.409, 1.108, 19.273], [8.279, 4.461, 17.14], [10.32, 3.994, 14.517], [8.469, 10.144, 16.406], [3.279, 8.199, 22.98], [3.284, 9.82, 19.181], [3.972, 5.85, 16.891], [5.941, 6.453, 21.869], [7.056, 4.703, 21.58], [8.527, 8.201, 22.972], [5.674, 4.74, 17.745], [5.867, 8.167, 14.338], [4.532, 1.203, 21.392], [2.879, 2.037, 18.335], [7.38, 6.453, 23.395], [4.573, 9.955, 23.349], [9.676, 4.801, 19.223], [4.531, 8.206, 21.392], [7.195, 6.308, 17.297], [8.529, 1.203, 22.969], [1.808, 1.201, 21.588], [0.695, 9.95, 21.873], [7.517, 1.207, 18.707], [6.954, 2.944, 17.887], [0.647, 3.075, 19.718], [5.942, 2.952, 21.87], [5.425, 1.14, 17.618], [10.335, 10.322, 12.606], [8.469, 3.18, 19.36], [1.806, 4.703, 21.592], [2.132, 6.45, 23.41], [4.575, 6.453, 23.346], [10.896, 8.614, 17.675], [7.38, 9.953, 23.397], [3.443, 7.469, 17.876], [6.349, 8.12, 18.106], [9.777, 4.708, 21.387], [4.528, 4.706, 21.39], [9.821, 6.452, 23.351], [5.462, 3.006, 19.679], [1.808, 8.196, 21.591], [6.879, 10.025, 17.765], [5.941, 9.953, 21.874], [4.674, 8.187, 19.257], [8.556, 9.66, 19.072], [7.057, 8.203, 21.58], [10.441, 10.187, 16.173], [2.142, 2.155, 13.477], [3.177, 4.658, 18.52], [8.469, 6.516, 18.935], [10.329, 8.681, 14.716], [7.979, 0.71, 13.6], [7.727, 2.206, 16.099], [6.162, 9.895, 15.622], [8.578, 4.462, 12.387], [3.707, 4.456, 12.916], [1.761, 3.507, 18.267], [7.43, 0.618, 15.228], [2.139, 4.012, 14.029], [1.728, 9.585, 18.432], [0.954, 9.203, 13.231], [2.639, 1.534, 16.627], [1.536, 2.874, 16.309], [11.056, 10.024, 19.746], [9.683, 9.078, 10.274], [10.145, 1.279, 14.832], [4.704, 4.663, 19.485]]}, "run_times": ["melt and quench of 2 cells with the learned potential PET-MAD, 64 runs (165 atoms): 2,112 to 6,407 s each on 4 vCPUs (AMD EPYC, Intel Xeon).", "r²SCAN relaxation, 128 runs (165 atoms): 99 to 1,020 s each on 16 vCPUs (AMD EPYC, Intel Xeon).", "HSE06 single point, 3 runs (165 atoms): 383 to 416 s each on 16 vCPUs (AMD EPYC)."]}